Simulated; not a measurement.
{"series": "Al(CH3)2* + RuCl2(CO)3* → Al(CH3)2Cl* + RuCl(CO)3*, on the clean faces of conductors", "what_changes": "the face", "about": "These values are gathered from the members' own records, and the series may have further members that aren't given here. A pair of members is compared in the methods that have both. The methods disagree on it if two put it in opposite orders, each by more than any stated margin, and it's otherwise too close to tell if one is within that margin. Signs are counted likewise. A percentage is null where the mean size is within the margin. Agreement between methods doesn't show that they're right.", "quantities": [{"quantity": "the reaction's energy, in eV", "methods_and_checks": ["Plane-wave PAW DFT. rev-vdW-DF2 made the structures and vibrations, from starts that learned potentials proposed, and r²SCAN+rVV10, optB88-vdW and RPBE are single points on those structures. optB88-vdW is close kin to rev-vdW-DF2, so their agreement shows little, and RPBE has no dispersion, so it binds large fragments too weakly. A star marks what is adsorbed. Each fragment is alone in its cell on a clean face, where a film that grows is crowded and rough. Energies are electronic, with no zero-point energy unless they say so. Against 9 binding energies of H, O and small molecules on Ru, Rh and Ir, derived from measurements, the mean absolute error was 0.33 eV (29% of the mean size) in rev-vdW-DF2, 0.49 (43%) in r²SCAN+rVV10, 0.33 (29%) in optB88-vdW and 0.29 (25%) in RPBE. In rev-vdW-DF2, all of them were too strong. RPBE's error is mostly that of NH₃ and two alkanes, which it binds too weakly or not at all. In rev-vdW-DF2, 7 differences between them of over 0.2 eV (0.61 on average) were 25% off, and 100% had the right sign. So rev-vdW-DF2 missed our pass mark (0.2 eV and 25%, with differences under 50% off and 85% right in sign). Trends between faces are barely tested. No measured case had a halogen, a precursor or a large ligand, or was on Mo or a compound. In all 26 whole reactions that were checked against tabulated enthalpies (of metal halides, carbonyls and RuO₄), all four methods put the way from the gaseous precursor to the film too far uphill, by a mean 1.6 to 1.9 eV a molecule (47% to 57% of the mean size). Their spread doesn't show this error, and how it's shared among the steps is unknown."], "members": [{"member": "Ru(0001)", "note": "RuCl(CO)3* has a ligand that touches its Ru only by another atom than the usual C, which is 2.65 Å away.", "rev-vdW-DF2": -0.41, "r²SCAN+rVV10": -0.65, "optB88-vdW": -0.36, "RPBE": -0.07}, {"member": "RuAl(100)", "rev-vdW-DF2": -1.31, "r²SCAN+rVV10": -1.38, "optB88-vdW": -1.18, "RPBE": -0.91}, {"member": "RuAl(110)", "rev-vdW-DF2": -0.67, "r²SCAN+rVV10": -0.76, "optB88-vdW": -0.67, "RPBE": -0.49}]}, {"quantity": "the barrier, as the rise from the reactants to the highest of them, the top and the products, in eV"}]}